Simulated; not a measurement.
{"formula": "Cs2IrBr4Cl2", "space_group": "I4/mmm", "property": "relaxed structure and formation energy", "method": {"name": "r²SCAN+rVV10", "program": "Our DFT code, and our DFT code for spin–orbit coupling, in r²SCAN's locally collinear form"}, "notes": ["A learned potential took the relaxation's first steps, and DFT finished it. No distortion of lower symmetry was looked for, except any that an order of spins or orbitals brings, so the crystal may be unstable against one.", "The values with spin–orbit coupling rest on a further run, with no atom moved and the spins started along c. All the others leave it out. In our tests on six compounds, our DFT code and VASP differed by 0.01 eV per atom on average in the coupling's effect on the formation energy.", "The hull is built from a list of measured and predicted phases of these elements, in the same method. Most of those were relaxed by a learned potential and then loosely by DFT, which in a few left the potential's cell as it was.", "In our tests the cohesive energies of 22 transition metals missed by 0.4 eV per atom on average, and a compound carries its elements' errors in proportion.", "The formation energy is relative to bcc Cs, fcc Ir, solid Br₂ and Cl₂ molecules.", "Our list of phases has no other structure of this formula, so none was compared.", "Its two gaps alone don't show whether spin–orbit coupling has inverted the bands.", "Without a U, r²SCAN+rVV10 can turn an insulating oxide or halide with moments into a metal.", "The magnetic orders were compared without spin–orbit coupling, which is strong on Ir, and can change which is lowest.", "r²SCAN+rVV10 can give a metal moments that are too large, or that the real one lacks, and can choose the wrong order."], "caution": "Some of these results are doubtful; see the notes after them.", "structure": {"cell": {"a": 7.269, "c": 10.709}, "sites": [["Cs", "4d", 0, 0.5, 0.25], ["Ir", "2a", 0, 0, 0], ["Br", "8h", 0.2413, 0.2413, 0], ["Cl", "4e", 0, 0, 0.2193]], "relaxed_in": "r²SCAN+rVV10", "before_relaxation": {"source": "a calculated one from the Alexandria database", "space_group": "I4/mmm", "cell": {"a": 7.587, "c": 11.113}, "sites": [["Cs", "4d", 0, 0.5, 0.25], ["Ir", "2a", 0, 0, 0], ["Br", "8h", 0.2333, 0.2333, 0], ["Cl", "4e", 0, 0, 0.212]]}}, "values": {"formation_energy_eV_per_atom": -1.293, "energy_above_hull_meV_per_atom": 1, "cohesive_energy_eV_per_atom": 3.26, "band_gap_eV": 0.0, "states_at_fermi_level_per_eV_per_atom": 0.26, "unenhanced_sommerfeld_coefficient_mJ_per_K2_per_mol_of_atoms": 0.6, "density_g_per_cm3": 4.98, "volume_Å3_per_atom": 31.44, "magnetic_order": "ferromagnetic", "kind_of_order_is_decided_in_this_method": false, "net_moment_μB_per_formula_unit": 1.0, "formation_energy_with_spin_orbit_eV_per_atom": -1.32, "band_gap_with_spin_orbit_eV": 0.25, "dimensions_of_bonding": 3, "is_polar": false, "nearest_neighbours_Å": {"Ir–Cl": 2.35, "Ir–Br": 2.48, "Cs–Cl": 3.65}, "neighbours": {"Cs": "4 Cl at 3.65 Å and 8 Br at 3.71 Å [CsCl₄Br₈ cuboctahedron]", "Ir": "2 Cl at 2.35 Å and 4 Br at 2.48 Å [IrCl₂Br₄ octahedron]", "Br": "1 Ir at 2.48 Å and 4 Cs at 3.71 Å", "Cl": "1 Ir at 2.35 Å and 4 Cs at 3.65 Å"}, "lowest_mixture_of_other_formulas": [{"formula": "Cs2IrBr6", "space_group": "Fm-3m", "share_of_atoms": 0.667, "formation_energy_eV_per_atom": -1.167, "structure_is_by_analogy": true}, {"formula": "Cs2IrCl6", "space_group": "Fm-3m", "share_of_atoms": 0.333, "formation_energy_eV_per_atom": -1.55, "structure_is_from": "the Materials Project"}], "energy_above_that_mixture_meV_per_atom": 1}, "notes_on_the_results": {"notes": ["The states at the Fermi level are averaged over about 0.1 eV. Its bands overlap so little that this average may be what gives it most of them, so they and the Sommerfeld coefficient are only rough.", "The magnetic order is undecided, since the lowest states are too close to rank with confidence.", "A distortion to a lower symmetry strains the crystal by up to 0.3% and shifts atoms by up to 0.01 Å, which is averaged out in the structure that is given.", "Any gap is under 0.05 eV, as the valence and conduction bands touch or nearly do.", "Spin–orbit coupling takes its largest spin moment from 0.55 to 0.10 μB.", "The run with the coupling has a gap of 0.25 eV, and the ground state has none without it, where one under 0.05 eV counts as none.", "With spin–orbit coupling, Ir's spin density can point many ways within each atom, and r²SCAN has no unique form for that. The run with it takes the locally collinear form, which follows the spin's direction at each point. The gap and Ir's spin can depend strongly on that choice, and on the code. The projected form, which is our DFT code's default and takes only the spin along one axis, tends to give narrower gaps, and the multicollinear form wider ones. None is known to be the most accurate. We haven't tested this form's energies or densities of states against another code."], "on_the_method": {"known_error": "On compounds with a large volume per atom in our tests, it missed measured formation enthalpies by 0.06 eV per atom and volumes by 1.7% on average. Its competing phases and elements may have used any of our builds. Put on one zero, their energies agreed within 0.13 meV per atom in nine of ten, but about one magnetic run in fifty ended in another state."}}, "run_times": {"relaxation_and_ground_state": ["The learned potential PET-MAD, first guess at the structure, which DFT may not use (9 atoms): 10 s on 4 vCPUs (Intel Xeon).", "Our DFT code, r²SCAN+rVV10 single point, 7 runs: from 6 s (9 atoms, 75 k-points, light settings) to 31 s (9 atoms, 75 k-points, spin-polarised, light settings) on 4 vCPUs, summing to 99 s.", "Our DFT code, r²SCAN+rVV10 single point, 10 runs (spin-polarised): from 6 s (18 atoms, 32 k-points, light settings) to 44 s (18 atoms, 256 k-points) on 16 vCPUs, summing to 3.3 min.", "Our DFT code, r²SCAN+rVV10 relaxation, 3 runs (spin-polarised): from 14 s (9 atoms, 5×5×5 k-mesh, 7 steps) to 25 s (18 atoms, 64 k-points, 5 steps) on 16 vCPUs (AMD EPYC), summing to 54 s.", "Our DFT code, r²SCAN+rVV10 single point with band energies, 5 runs (9 atoms, 300 k-points, spin-polarised): from 14 s (bands at 15 k-points) to 32 s (bands at 241 k-points) on 16 vCPUs (AMD EPYC), summing to 1.8 min.", "Our DFT code, r²SCAN+rVV10 single point with band energies (9 atoms, 4×4×4 k-mesh, bands at 15 k-points, with the density of states on a finer mesh, spin-polarised): 60 s on 16 vCPUs (Intel Xeon).", "Our DFT code, r²SCAN+rVV10+SOC single point with band energies (9 atoms, 4×4×4 k-mesh, bands at 15 k-points, with a search for the band edges over many further k-points, with the density of states on a finer mesh): 1.9 min on 16 vCPUs (Intel Xeon).", "Together these used 2.5 vCPU-hours."]}}